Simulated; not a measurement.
{"formula": "LaFeTeO6", "space_group": "P-31c", "property": "electric field gradients and quadrupole couplings", "method": {"name": "r²SCAN+U (U = 2.5 eV on Fe)", "program": "dft", "known_error": "In our tests on 74 crystals, none a known magnet or with a U, 83 quadrupole couplings lay typically 10% from the measured ones, but small ones can be far off, and in four salts with nearly degenerate d orbitals Fe's Mössbauer splittings were mostly 1.6 to 3 times too large."}, "notes": ["The gradients are for atoms at rest. Vzz is the tensor's principal value of largest size. A coupling is the size of eQVzz/h, for the isotope's tabulated quadrupole moment Q (Stone, IAEA, INDC(NDS)-0833, 2021).", "Spin–orbit coupling is left out, which can move the gradients at and beside Te. In our tests it moved some heavy elements' by next to nothing, and Bi's in Bi₂Se₃ by over half.", "The gradients are those of the magnetic state, whose order, uneven filling of the orbitals or slight distortion can give a site a gradient or an asymmetry that the structure's symmetry forbids. Where it makes a site's atoms differ, the largest is given. An NQR line leaves out the hyperfine field of that order, which would split it.", "The remaining notes are on the crystal's structure and ground state.", "In our tests on oxides, the gap in r²SCAN with a U missed measured ones by 0.5 eV on average, and was about as often too wide as too narrow.", "r²SCAN+U can choose the wrong magnetic order, or give one to a crystal that really has none."], "values": {"sites": {"La": {"Vzz_1e21_V_per_m2": -8.75, "asymmetry": 0.0, "Vzz_axis": "along c", "isotope": "139La", "quadrupole_coupling_size_MHz": 43.6, "highest_NQR_line_MHz": 9.33}, "Fe": {"Vzz_1e21_V_per_m2": 2.25, "asymmetry": 0.01}, "Te": {"Vzz_1e21_V_per_m2": 1.33, "asymmetry": 0.0}, "O": {"Vzz_1e21_V_per_m2": 9.52, "asymmetry": 0.45, "isotope": "17O", "quadrupole_coupling_size_MHz": 5.89, "highest_NQR_line_MHz": 1.7}}}, "structure": {"cell": {"a": 5.22, "c": 10.386}, "sites": [["La", "2b", 0, 0, 0], ["Fe", "2c", "1/3", "2/3", 0.25], ["Te", "2d", "2/3", "1/3", 0.25], ["O", "12i", 0.0144, 0.379, 0.645]], "relaxed_in": "r²SCAN+U (U = 2.5 eV on Fe)", "starting_structure": "a calculated one from the Materials Project"}, "ground_state": {"method": "r²SCAN+U", "program": "dft", "energy_above_hull_meV_per_atom": 0, "magnetic_order": "antiferromagnetic"}, "run_times": {"this_property": ["r²SCAN+U single point with electric field gradients (36 atoms, 96 k-points, spin-polarised): 61 s on 16 vCPUs (AMD EPYC)."]}}